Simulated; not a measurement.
{"series": "A radical breaks one of a surface atom's bonds (the surface: Ge(111), with one H on each top Ge atom; the site: 1; the bond: to *Ge (a back bond); the atom's end groups: Cl₃; the atom's bonds to the solid: 1; the atom that the radical attacks: the reacting one; the added atom: Si)", "what_changes": "the etchant", "about": "These values are gathered from the members' own records, and the series may have further members that aren't given here. A pair of members is compared in the methods that have both. The methods disagree on it if two put it in opposite orders, each by more than any stated margin, and it's otherwise too close to tell if one is within that margin. Signs are counted likewise. A percentage is null where the mean size is within the margin. Agreement between methods doesn't show that they're right.", "quantities": [{"quantity": "the largest rise on the whole way from the reactants to the products, any desorption included, in eV"}, {"quantity": "the reaction energy, in eV", "methods_and_checks": ["Plane-wave PAW DFT on slabs in the DFT code, with no zero-point terms. A learned potential proposed the structures, r²SCAN+rVV10 converged them, and any other method is a single point on those. For five abstractions of H from silanes and germane by H or Br atoms in the gas, whose measured activation energies are 0.03 to 0.22 eV, r²SCAN+rVV10 and HSE06-D3(BJ) gave no barrier, and CCSD(T) on r²SCAN+rVV10's paths was 67% too low, so all missed our mark. The highest step of one atom's removal didn't predict the measured activation energies of eight whole etches of Si and SiO₂, and missed our mark. Three of those, all by halogens or their atoms, had a stage for which no path to a stable product was found, and the other five were off by 0.8 eV on average (about 80%). RPBE has no dispersion term, so can put a state that dispersion binds, as it does a large adsorbed molecule, far too high. The methods' agreement is therefore also counted without it. A value “on a cluster” is a hybrid's on the slab, corrected to the named method on a cluster that is cut from it, and so isn't independent of that hybrid's."], "agreement": {"margin": 0.03, "all methods but CCSD(T) on a cluster and RPBE and ωB97M-V on a cluster": {"on_each_pair's_order": {"agree": 1, "disagree": 0}}, "all methods": {"on_each_pair's_order": {"agree": 1, "disagree": 0}}, "HSE06-D3(BJ) against r²SCAN+rVV10": {"on_each_pair's_order": {"agree": 1, "disagree": 0}, "mean_difference": 0.335, "mean_absolute_difference_as_percent_of_the_mean_size": 23.9}, "rev-vdW-DF2 against r²SCAN+rVV10": {"on_each_pair's_order": {"agree": 1, "disagree": 0}, "mean_difference": -0.07, "mean_absolute_difference_as_percent_of_the_mean_size": 5.0}, "CCSD(T) on a cluster against r²SCAN+rVV10": {"on_each_pair's_order": {"agree": 1, "disagree": 0}, "mean_difference": 0.255, "mean_absolute_difference_as_percent_of_the_mean_size": 18.2}, "RPBE against r²SCAN+rVV10": {"on_each_pair's_order": {"agree": 1, "disagree": 0}, "mean_difference": -0.63, "mean_absolute_difference_as_percent_of_the_mean_size": 45.0}, "ωB97M-V on a cluster against r²SCAN+rVV10": {"on_each_pair's_order": {"agree": 1, "disagree": 0}, "mean_difference": 0.17, "mean_absolute_difference_as_percent_of_the_mean_size": 12.1}}}]}